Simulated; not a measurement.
{"formula": "V2Rh3Pt3", "space_group": "Pm", "property": "plasma frequency and Fermi velocity", "method": {"name": "r²SCAN", "program": "The DFT code and BoltzTraP2 26.3.1", "known_error": "In our tests on 28 metals, its plasma frequencies missed the measured ones by 13% in the median and were mostly too high, most of all in the magnets Fe and FeSn, at 1.7 and 2.6 times the measured."}, "notes": ["BoltzTraP2 interpolated the bands from 518 irreducible k-points. The sums over the Fermi surface are at 300 K, without spin–orbit coupling. The plasma frequency is Drude's, unscreened. All electrons are taken to have one mean free path λ, which isn't calculated. Correlations that make electrons heavier are left out.", "These are the figures of the magnetic order that is given, and can change much with that order."], "caution": "The crystal's structure or ground state is in some doubt; see the notes after the results.", "values": {"plasma_frequency_eV": 3.54, "rms_fermi_velocity_1e5_m_per_s": 2.81, "resistivity_times_mean_free_path_1e-16_ohm_m2": 12.1, "lowest_plasma_frequency_eV": 3.28, "highest_plasma_frequency_eV": 3.72, "resistivity_times_mean_free_path_along_best_axis_1e-16_ohm_m2": 11.7, "resistivity_times_mean_free_path_along_worst_axis_1e-16_ohm_m2": 12.7, "spin_polarisation_of_current_percent": 26}, "structure": {"cell": {"a": 5.438, "b": 4.348, "c": 5.46, "beta": 119.63}, "sites": [["V", "1a", 0, 0, 0], ["V", "1b", 0.3322, 0.5, 0.6805], ["Rh", "1a", 0.0037, 0, 0.5118], ["Rh", "1a", 0.5004, 0, 1.0032], ["Rh", "1b", 0.8395, 0.5, 0.6785], ["Pt", "1a", 0.502, 0, 0.5132], ["Pt", "1b", 0.3309, 0.5, 0.1728], ["Pt", "1b", 0.8374, 0.5, 0.1767]], "relaxed_in": "r²SCAN", "starting_structure": "a calculated one from the Open Quantum Materials Database"}, "ground_state": {"method": "r²SCAN", "program": "dft", "energy_above_hull_meV_per_atom": 1, "magnetic_order": "ferrimagnetic", "kind_of_order_is_decided_in_this_method": false}, "notes_on_the_results": {"notes": ["The plasma frequency is 3.72 eV at 6° from a, 3.61 at 6° from the normal to the ab plane and 3.28 along b, with a root mean square of 3.54.", "The resistivity times λ is 11.7 × 10⁻¹⁶ Ω m² at 6° from a, 12.0 at 6° from the normal to the ab plane and 12.7 along b, with a harmonic mean of 12.1.", "The mean plasma frequency is 2.15 eV for the spin of the positive moments and 2.81 eV for the spin of the negative moments, which add in squares. In these sums the two spins have 0.36 and 0.49 states per eV and atom, with root-mean-square velocities of 2.61 and 2.94 × 10⁵ m/s. With one relaxation time, the current's spin polarisation is 26%, in favour of the spin of the negative moments.", "The remaining notes are on the crystal's structure and ground state.", "DFT often gives a metal weak moments that the real one lacks, so this one's may not be real."]}, "run_times": {"this_property": ["r²SCAN single point with band energies, 3 runs (8 atoms, 900 k-points, spin-polarised): from 54 s (bands at 205 k-points) to 68 s (bands at 320 k-points) on 16 vCPUs (AMD EPYC), summing to 3.2 min.", "BoltzTraP2, band interpolation and Boltzmann transport, 2 runs (8 atoms, 19 bands): 12 s (205 irreducible k-points) and 12 s (518 irreducible k-points) on 4 vCPUs (AMD EPYC).", "Together these used 52 vCPU-minutes."]}}